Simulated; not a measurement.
{"formula": "SrAu2In5", "space_group": "Immm", "property": "Bader charges", "method": {"name": "r²SCAN, with Bader's analysis of the density", "program": "our DFT code", "known_error": "In our tests on over 100 crystals, our DFT code's and VASP's mean charges of an element differed by 0.01 e in the median, and by about 0.3 e at most, in perchlorates, where our DFT code's match a calculation with all the electrons."}, "notes": ["Sites are numbered by element in the order of the structure's list, and are given only where an element's atoms differ by 0.05 e or more.", "A Bader charge is not an oxidation state: in a salt it's usually smaller, and in an alloy it also counts how the atoms share the space.", "Our own script averages the atoms' charges, and gives any maximum of the density on a bond between two like atoms of a non-metal or metalloid to those atoms.", "Electrons between the atoms, as in an electride, count as an atom's unless the density has a maximum there.", "The values leave out spin–orbit coupling."], "structure": {"cell": {"a": 4.44, "b": 8.246, "c": 10.826}, "sites": [["Sr", "2a", 0, 0, 0], ["Au", "4j", 0.5, 0, 0.2393], ["In", "2d", 0.5, 0, 0.5], ["In", "8l", 0, 0.1908, 0.3529]], "relaxed_in": "r²SCAN", "starting_structure": "a calculated one from the Alexandria database"}, "values": {"mean_charges_e": {"Sr": 1.45, "Au": -1.18, "In": 0.18}, "charges_of_unlike_sites_e": {"In1": 0.07, "In2": 0.21}, "mean_basin_volumes_Å3": {"Sr": 21.3, "Au": 28.3, "In": 24.1}}, "ground_state": {"method": "r²SCAN", "program": "our DFT code", "energy_above_hull_meV_per_atom": 42, "magnetic_order": "none"}, "notes_on_the_results": {"notes": ["The remaining notes are on the crystal's structure and ground state.", "The crystal's relaxation began in space group C2/m with 8 atoms in the primitive cell, and ended within 0.03 Å of the higher symmetry of space group Immm."]}, "run_times": {"this_property": ["Our DFT code, r²SCAN single point with Bader charges (8 atoms, 480 k-points): 12 s on 16 vCPUs (AMD EPYC)."]}}